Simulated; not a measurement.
{"title": "A matched pair for the selective deposition of Ru: Ru(EtCp)₂, with SiMe(NMe₂)₃ as the inhibitor, on Cu(111) and on SiOCH", "precursor": "Ru(EtCp)₂ [bis(ethylcyclopentadienyl)ruthenium]", "inhibitor": "SiMe(NMe₂)₃ [tris(dimethylamino)(methyl)silane]", "series": ["Selective deposition: Ru(EtCp)₂ [bis(ethylcyclopentadienyl)ruthenium], after each inhibitor, on two surfaces. The first is bare Cu(111), and the second is methylated amorphous SiO₂ (a model of SiOCH), with 2.8 Si–CH₃ and 1.4 OH per nm²"], "method": "Plane-wave PAW DFT, on periodic slabs. Learned potentials quenched any glass and proposed the poses and paths, and r²SCAN+rVV10 refined the lowest, so it gives the structures, bond lengths and charges. The other functionals' energies are single points on those structures, with hybrids only where the slab has a gap. A lower pose or path may exist, and only a few sorts of first reaction were searched. On a layer those were up to three sorts at what is left of the surface, and one attack on the inhibitor.", "known_errors": "Such calculations failed our test of whether they predict a measured selectivity. A kinetic rule, which we fixed beforehand, turned their energies into a call of growth on one surface, on the other, or with no selectivity. It was right for 22 of 50 published cases (44%), where always saying “no selectivity” is right for 25. Of the 25 selective cases it got 6 and had 3 backwards, and it called 9 of the other 25 selective. Where all the functionals agreed it was right for 19 of 38. On 24 further cases it got 11, as does that same guess. This tests the slabs, the energies and that rule together, and says nothing of any one energy's accuracy. The simpler comparisons of rates that are given here weren't tested themselves, and neither they nor the methods' agreement should be read as a forecast of whether or where a film grows. Each surface is one small, ideal patch, which is taken to stay as it is. A rate is that of the most reactive site that was found, however scarce, so a face with few such sites can seem as reactive as one with many. Steps, grain boundaries, dirt, later reactions, the precursor's decomposition in the gas and the growth of nuclei are left out, so a ratio of first steps' rates isn't a film's selectivity. This method's transition states missed our check against measurements: r²SCAN+rVV10 put 18 of 19, mostly of small molecules on silicon and metals, lower against the gas than experiments do, and was off by 0.38 eV on average (76% of their mean size, or 3.7 decades in a rate at 250 °C), and rev-vdW-DF2 by 0.30 eV (59%). A second check judged r²SCAN+rVV10's mean errors by pass marks that we fixed beforehand. Its measurements are mostly of small molecules, and its desorptions mostly of weakly bound ones, near 200 K. The 55 free-energy barriers to desorption from metals were 22% off, mostly too high, which passes, but is no better than guessing one value for all (rev-vdW-DF2 was 30% off, mostly too low, and misses). Without Au and Ag r²SCAN+rVV10's error is 32%, which would miss. The 31 on bare oxides and graphite were 18% off, which passes (rev-vdW-DF2 was 29% off, and misses). The 20 prefactors of desorption were 1.5 decades off, mostly too high, which only just passes, but is no better than guessing one value for all. The 16 free-energy barriers to a first reaction on metals were 26% off, mostly too low, which misses (rev-vdW-DF2 was 26% off, mostly too low, and misses). The 14 free-energy barriers to a layer's decomposition on metals were 51% off, mostly too high, which misses, and is no better than guessing one value for all (rev-vdW-DF2 was 50% off, and misses). The worst was four times too high, in a perfect layer that left its fragments no free site, and 3 more layers gave no value. The 10 chances that a precursor reacts at a collision were 4.2 decades off, too high in 8, which misses, and is no better than guessing one value for all (rev-vdW-DF2 was 4.0 decades off, too high in 8, and misses). About half of those references are our estimates from the dose that saturates a face, whereas the calculation is for its best site. The 12 chances that H₂ or CH₄ reacts at a collision with a metal were 1.6 decades off, too high in 12, which passes (rev-vdW-DF2 was 1.0 decades off, too high in 10, and passes). The 43 full layers' densities were 27% off, which misses. On metals the outcome was right for 42 of 43 molecules that react on heating, and 18 of 27 that leave whole, which misses. Another 5 of its slowest cases hadn't ended. No rate was checked for a precursor of Mo, Ru or Hf, on a native oxide, or for any precursor on a layer. The SiOCH slab may not be in its lowest form. ", "definitions": "Energies are electronic ones, in eV, with no zero-point term. A binding energy, a top and a reaction energy count from the surface and the molecule apart, and are negative where they lie lower. A reaction's top is its highest saddle, or what stands in for one, and its products may lie higher still. Its barrier is that top above the whole molecule's bound state, as it's given. No barrier was searched between that state and the gas or a path's start, so the desorption barrier is taken as the binding's size. A reaction's values are those of the site where its path was followed, and its product may lie lower at another. A table of the fastest reaction's rates takes each method's own fastest at each temperature. But on a layer each reaction's way in from the gas was followed too, and gives the top where it's the harder step. A layer's loss counts from the intact layer, with any co-reactant apart. It's that of one of the better-held molecules, so a weaker one may go sooner, and the last ones later. A method that has no value for it is given r²SCAN+rVV10's in the fates. Those and the uptakes are a freshly dosed layer's, before any co-reactant. A star marks what is bound to the surface, and ·H a molecule or ligand that has taken up a hydrogen.", "rates": {"about": "Rates are by transition-state theory, from each named method's energies on r²SCAN+rVV10's structures, with a value for each temperature. The spread is the range of the methods' logarithms. rev-vdW-DF2 and optB88-vdW are close kin, so their agreement shows little. Gases are ideal, with their translation, rigid rotation, symmetry number and spin. Calculated vibrations are r²SCAN+rVV10's harmonic ones, of the whole molecule and of the surface's light atoms that it engages. A small imaginary one counts as real, and any under 50 cm⁻¹ is raised to that. Estimated vibrations come from a rule of ours, which turns a gas's rigid motions into soft vibrations and is fitted to calculated ones, so their prefactors are only typical ones. On 919 calculated states, most of them outside that fit, it misses the free energy's thermal part by 12% on average (about 13-fold in a rate at 280 °C), and by far more with bulky ligands, so it's shifted to match a like calculated state where there is one. For a bulky precursor that is bonded or reacting on an insulator's layer, that shift instead comes from fits of ours to how tightly its structure is held, made on about 4,000 calculated states. With each face left out in turn, they miss those states' thermal part by 5% on average (about threefold in a rate at 250 °C). They're less sure in the most crowded states, and at a top that is no saddle. Every site is taken to cover 0.2 nm², to match the calculated one, to ignore its neighbours and to trap each molecule that strikes it while it's empty. Desorption follows from that by detailed balance. “At once” marks a constant over kT/h, about 10¹³ s⁻¹, where this theory fails and no spread is given. A reaction's rate is how fast an unreacted site is converted for good, if that were its only reaction. A product can fall back until its by-product leaves, or until a further step uses it up, which is assumed to take a second. Only the time that a site spends unreacted is counted, so a rate can exceed that step's. A layer's group that leaves as a molecule counts as lost only once it's in the gas. An H atom that splits off an arriving molecule on a metal is assumed not to return. The rate includes the wait for a molecule, so it can't exceed the collisions, and methods that all reach that limit may still differ on the barrier. Tunnelling, other conformers and a weakly bound molecule's free gliding are left out, so the spread isn't the whole error. These are single steps on an ideal face, and not rates of growth.", "celsius": [150, 250, 350], "pressures_Pa": {"precursor": 10, "inhibitor": 100}}, "surfaces": {"Cu(111)": {"is": "bare Cu(111)", "work_function_eV": {"r²SCAN+rVV10": 4.93}}, "SiOCH": {"is": "methylated amorphous SiO₂ (a model of SiOCH), with 2.8 Si–CH₃ and 1.4 OH per nm²", "note": "This is one patch of 1.5 nm² of one glass, whose sites differ from each other and from other patches'. It has strained small rings, and hollows about 5 Å deep. Its methyls are all on top, where a real low-k film also has them inside, and often pores.", "slab's_band_edges_from_the_vacuum_eV": {"r²SCAN+rVV10": {"highest_filled": -7.73, "lowest_empty": -1.43}, "HSE06-D3(BJ)": {"highest_filled": -8.57, "lowest_empty": -1.24}}}}, "precursor_on_the_clean_surfaces": {"Cu(111)": {"cell": "0.88 nm², 64 atoms before the gas, 4×4 k-points and 510 eV", "whole_molecule": {"held_by": "no bond or hydrogen bond, going by distances", "shortest_distances_Å": {"its H to the face's Cu": 2.29}, "bader_charge_of_the_bound_molecule_e": -0.06, "binding_energy_eV": {"r²SCAN+rVV10": -1.11, "rev-vdW-DF2": -0.88, "optB88-vdW": -1.16, "spread": "0.28 eV (25%)"}, "vibrations": "calculated", "desorption": {"log10_prefactor_per_second_at_250_C": 16.8, "log10_rate_constant_per_second": {"r²SCAN+rVV10": [4.1, 6.6, 8.2], "rev-vdW-DF2": [6.8, 8.8, 10.0], "optB88-vdW": [3.6, 6.1, 7.8], "spread": [3.2, 2.7, 2.2]}}}, "fastest_reaction_by_r²SCAN+rVV10_at_250_C": {"equation": "Ru(EtCp)₂ → C₁₄H₁₇Ru* + H*, by C–H scission", "doubts": ["Some of these results are doubtful; see the notes after them."], "sort": "scission of one of its C–H bonds", "lengths_at_its_top_Å": {"C–H, parting": 1.61}, "bader_charge_of_the_gas's_atoms_at_its_end_e": -0.65, "barrier_eV": {"r²SCAN+rVV10": 1.07, "rev-vdW-DF2": 1.22, "optB88-vdW": 1.33, "spread": "0.26 eV (24%)"}, "top_eV": {"r²SCAN+rVV10": -0.04, "rev-vdW-DF2": 0.34, "optB88-vdW": 0.17, "spread": "0.38 eV"}, "reaction_energy_eV": {"r²SCAN+rVV10": -1.02, "rev-vdW-DF2": -0.47, "optB88-vdW": -0.62, "spread": "0.55 eV (54%)"}, "vibrations": "calculated and estimated", "log10_prefactor_per_second_at_250_C": 12.4, "notes_on_the_results": {"doubts": ["By r²SCAN+rVV10 at 250 °C its H could return within a second, so its rate holds only if that H is carried off.", "On its path the molecule comes near its periodic image, so the values include that contact."]}}, "log10_rate_of_the_fastest_reaction_per_site_per_second": {"r²SCAN+rVV10": [1.4, 1.3, 1.0], "rev-vdW-DF2": [-2.8, -2.4, -2.1], "optB88-vdW": [-1.5, -0.8, -0.7], "spread": [4.2, 3.7, 3.1]}, "other_reactions": [{"equation": "Ru(EtCp)₂ → Ru(EtCp)* + EtCp*", "doubts": ["Its top is the highest structure on the lowest way through all that DFT's search calculated, and may be no true saddle.", "Some of these results are doubtful; see the notes after them."], "r²SCAN+rVV10": {"reaction_energy_eV": -0.8}, "notes_on_the_results": {"doubts": ["At 250 °C its product mostly falls back.", "On its path the molecule comes near its periodic image, so the values include that contact."]}}]}, "SiOCH": {"cell": "1.45 nm², 109 atoms before the gas, 1×1 k-points and 540 eV", "whole_molecule": {"held_by": "no bond or hydrogen bond, going by distances", "shortest_distances_Å": {"its C to the face's H": 2.1}, "bader_charge_of_the_bound_molecule_e": 0.03, "binding_energy_eV": {"r²SCAN+rVV10": -0.84, "rev-vdW-DF2": -0.77, "optB88-vdW": -1.1, "HSE06-D3(BJ)": -0.97, "ωB97M-V": -0.9, "spread": "0.33 eV (39%)"}, "vibrations": "calculated", "desorption": {"log10_prefactor_per_second_at_250_C": 17.3, "log10_rate_constant_per_second": {"r²SCAN+rVV10": [8.6, 10.3, 11.4], "rev-vdW-DF2": [9.3, 10.9, 11.9], "optB88-vdW": [5.5, 7.8, 9.3], "HSE06-D3(BJ)": [7.0, 9.0, 10.3], "ωB97M-V": [7.8, 9.6, 10.8], "spread": [3.8, 3.1, 2.6]}}}, "fastest_reaction_by_r²SCAN+rVV10_at_250_C": {"equation": "O–H* + Ru(EtCp)₂ → O–Ru(EtCp)* + EtCpH", "doubts": ["Some of these results are doubtful; see the notes after them."], "sort": "exchange of its EtCp with the face's O–H", "lengths_at_its_top_Å": {"O–H, parting": 1.24, "H–C, forming": 1.35, "Ru–O, forming": 2.17}, "barrier_eV": {"r²SCAN+rVV10": 2.02, "rev-vdW-DF2": 1.98, "optB88-vdW": 1.91, "HSE06-D3(BJ)": 2.21, "ωB97M-V": 2.35, "spread": "0.44 eV (22%)"}, "top_eV": {"r²SCAN+rVV10": 1.18, "rev-vdW-DF2": 1.2, "optB88-vdW": 0.81, "HSE06-D3(BJ)": 1.24, "ωB97M-V": 1.44, "spread": "0.63 eV (53%)"}, "reaction_energy_with_the_by_product_in_the_gas_eV": {"r²SCAN+rVV10": 1.98, "rev-vdW-DF2": 1.89, "optB88-vdW": 1.57, "HSE06-D3(BJ)": 1.96, "ωB97M-V": 2.02, "spread": "0.45 eV (23%)"}, "desorption_barrier_of_the_by_product_eV": {"r²SCAN+rVV10": 1.73, "rev-vdW-DF2": 1.62, "optB88-vdW": 1.71, "HSE06-D3(BJ)": 1.57, "ωB97M-V": 1.57, "spread": "0.16 eV (9%)"}, "vibrations": "calculated", "log10_prefactor_per_second_at_250_C": 12.2, "notes_on_the_results": {"doubts": ["A stretch of its way has no located saddle, and a higher one may lie there."]}}, "log10_rate_of_the_fastest_reaction_per_site_per_second": {"r²SCAN+rVV10": [-18.6, -14.5, -11.5], "rev-vdW-DF2": [-17.8, -13.6, -10.9], "optB88-vdW": [-13.9, -10.6, -8.3], "HSE06-D3(BJ)": [-18.7, -14.3, -11.4], "ωB97M-V": [-19.5, -15.1, -12.5], "spread": [5.6, 4.5, 4.2]}}}, "inhibitor_on_the_clean_surfaces": {"Cu(111)": {"cell": "0.88 nm², 64 atoms before the gas, 4×4 k-points and 510 eV", "whole_molecule": {"held_by": "no bond or hydrogen bond, going by distances", "shortest_distances_Å": {"its N to the face's Cu": 2.34}, "its_most_stretched_bond": "Si–N, by 4%", "bader_charge_of_the_bound_molecule_e": 0.01, "binding_energy_eV": {"r²SCAN+rVV10": -1.0, "rev-vdW-DF2": -0.6, "optB88-vdW": -0.78, "spread": "0.40 eV (40%)"}, "vibrations": "calculated", "desorption": {"log10_prefactor_per_second_at_250_C": 20.3, "log10_rate_constant_per_second": {"r²SCAN+rVV10": [9.4, 11.5, 12.9], "rev-vdW-DF2": ["at once", "at once", "at once"], "optB88-vdW": [12.0, "at once", "at once"]}}}, "fastest_reaction_by_r²SCAN+rVV10_at_250_C": {"equation": "SiMe(NMe₂)₃ → C₇H₂₀N₃Si* + H*, by C–H scission", "doubts": ["Some of these results are doubtful; see the notes after them."], "sort": "scission of one of its C–H bonds", "lengths_at_its_top_Å": {"C–H, parting": 2.09}, "bader_charge_of_the_gas's_atoms_at_its_end_e": -0.32, "barrier_eV": {"r²SCAN+rVV10": 0.91, "rev-vdW-DF2": 0.74, "optB88-vdW": 0.79, "spread": "0.17 eV (19%)"}, "top_eV": {"r²SCAN+rVV10": -0.1, "rev-vdW-DF2": 0.14, "optB88-vdW": 0.01, "spread": "0.24 eV (240%)"}, "reaction_energy_eV": {"r²SCAN+rVV10": -0.56, "rev-vdW-DF2": -0.19, "optB88-vdW": -0.33, "spread": "0.37 eV (66%)"}, "vibrations": "calculated", "log10_prefactor_per_second_at_250_C": 14.6, "notes_on_the_results": {"doubts": ["By r²SCAN+rVV10 at 250 °C its H could return within a second, so its rate holds only if that H is carried off."]}}, "log10_rate_of_the_fastest_reaction_per_site_per_second": {"r²SCAN+rVV10": [1.3, 0.9, 0.7], "rev-vdW-DF2": [-1.5, -1.4, -1.2], "optB88-vdW": [0.1, -0.1, -0.2], "spread": [2.8, 2.3, 1.9]}, "other_reactions": [{"equation": "SiMe(NMe₂)₃ → SiMe(NMe₂)₂* + NMe₂*", "doubts": ["Some of these results are doubtful; see the notes after them."], "r²SCAN+rVV10": {"reaction_energy_eV": -0.68}, "notes_on_the_results": {"doubts": ["At 250 °C its product mostly falls back.", "On its path the molecule comes near its periodic image, so the values include that contact.", "Its reaction energy is that of a lower form of the product, to which no way was calculated."]}}]}, "SiOCH": {"cell": "1.45 nm², 109 atoms before the gas, 1×1 k-points and 540 eV", "whole_molecule": {"held_by": "1 hydrogen bond between its N and the face's H", "shortest_distances_Å": {"its N to the face's H": 1.67}, "bader_charge_of_the_bound_molecule_e": 0.08, "binding_energy_eV": {"r²SCAN+rVV10": -0.9, "rev-vdW-DF2": -0.83, "optB88-vdW": -1.08, "HSE06-D3(BJ)": -0.95, "ωB97M-V": -0.9, "spread": "0.25 eV (28%)"}, "vibrations": "calculated", "desorption": {"log10_prefactor_per_second_at_250_C": 18.5, "log10_rate_constant_per_second": {"r²SCAN+rVV10": [8.9, 10.8, 12.0], "rev-vdW-DF2": [9.7, 11.4, 12.5], "optB88-vdW": [6.8, 9.0, 10.5], "HSE06-D3(BJ)": [8.4, 10.3, 11.6], "ωB97M-V": [9.0, 10.8, 12.0], "spread": [2.9, 2.4, 2.0]}}}, "fastest_reaction_by_r²SCAN+rVV10_at_250_C": {"equation": "O–H* + SiMe(NMe₂)₃ → O–SiMe(NMe₂)₂* + HNMe₂", "sort": "exchange of its NMe₂ with the face's O–H", "lengths_at_its_top_Å": {"O–H, parting": 1.74, "H–N, forming": 1.04, "Si–O, forming": 2.39}, "barrier_eV": {"r²SCAN+rVV10": 0.6, "rev-vdW-DF2": 0.57, "optB88-vdW": 0.53, "HSE06-D3(BJ)": 0.65, "ωB97M-V": 0.54, "spread": "0.12 eV (20%)"}, "top_eV": {"r²SCAN+rVV10": -0.3, "rev-vdW-DF2": -0.27, "optB88-vdW": -0.55, "HSE06-D3(BJ)": -0.3, "ωB97M-V": -0.36, "spread": "0.28 eV (93%)"}, "reaction_energy_with_the_by_product_in_the_gas_eV": {"r²SCAN+rVV10": -1.15, "rev-vdW-DF2": -1.06, "optB88-vdW": -1.28, "HSE06-D3(BJ)": -1.25, "ωB97M-V": -1.2, "spread": "0.22 eV (19%)"}, "desorption_barrier_of_the_by_product_eV": {"r²SCAN+rVV10": 0.38, "rev-vdW-DF2": 0.34, "optB88-vdW": 0.48, "HSE06-D3(BJ)": 0.38, "ωB97M-V": 0.41, "spread": "0.14 eV (37%)"}, "vibrations": "calculated", "log10_prefactor_per_second_at_250_C": 10.6}, "log10_rate_of_the_fastest_reaction_per_site_per_second": {"r²SCAN+rVV10": [-1.0, -1.4, -1.6], "rev-vdW-DF2": [-1.4, -1.7, -1.9], "optB88-vdW": [1.9, 1.0, 0.4], "HSE06-D3(BJ)": [-1.1, -1.4, -1.6], "ωB97M-V": [-0.3, -0.8, -1.1], "spread": [3.3, 2.7, 2.3]}}}, "inhibitor_layers": {"Cu(111)": {"form": "a layer of SiC₇H₂₀N₃ from SiMe(NMe₂)₃, held by C–Cu bonds (SiMe(NMe₂)₃ → SiC₇H₂₀N₃* + ½ H₂)", "molecules_in_the_cell": 3, "molecules_per_nm2": 2.0, "height_Å": 7.4, "bonds_to_the_face": {"C–Cu": {"for_each_molecule": 1.0, "mean_Å": 2.09}}, "share_of_the_face_hidden_from_above": 0.94, "widest_opening_from_above_Å": 1.5, "widest_opening_with_one_missing_Å": 6.4, "energy_of_adding_the_first_eV": {"r²SCAN+rVV10": -0.23, "rev-vdW-DF2": 0.24, "optB88-vdW": 0.15, "spread": "0.47 eV (204%)"}, "notes_on_the_results": {"doubts": ["By r²SCAN+rVV10 this form wouldn't be taken up in 100 s at 100 Pa and then stay for a second, between 100 and 300 °C, so the layer may not form.", "At 200 °C, with the inhibitor at 100 Pa and what it gives off at 0.1 Pa, this layer's free energy is about 1.2 eV a cell above that of the clean face, by r²SCAN+rVV10 and a lone molecule's thermal terms. So it would fill only with more of the inhibitor, or less of that gas."]}}, "SiOCH": {"form": "a layer of SiC₅H₁₅N₂ from SiMe(NMe₂)₃, held by Si–O bonds, in place of some of the face's H (SiMe(NMe₂)₃ + H* → SiC₅H₁₅N₂* + C₂H₇N)", "doubts": ["Some of these results are doubtful; see the notes after them."], "molecules_in_the_cell": 1, "molecules_per_nm2": 0.7, "height_Å": 3.9, "bonds_to_the_face": {"Si–O": {"for_each_molecule": 1.0, "mean_Å": 1.64}}, "share_of_the_face_hidden_from_above": 0.31, "widest_opening_from_above_Å": 8.7, "face's_protons_left_in_the_cell": {"O–H": 1}, "energy_of_adding_the_first_eV": {"r²SCAN+rVV10": -1.19, "rev-vdW-DF2": -1.1, "optB88-vdW": -1.34, "HSE06-D3(BJ)": -1.29, "ωB97M-V": -1.24, "spread": "0.24 eV (20%)"}, "notes_on_the_results": {"doubts": ["The layer that we call full hides 31% of the face, not counting the face's own groups, and has an opening 8.7 Å wide. One more molecule can be added, and only our criterion on its energy stops the layer there."]}}}, "precursor_on_a_full_layer": {"Cu(111)": "It wasn't calculated, since this layer isn't shown to stay at any of these temperatures, by any of the methods.", "SiOCH": {"cell": "1.45 nm², with 131 atoms in the slab and its layer, 1×1 k-points and a cutoff of 540 eV", "whole_molecule": {"held_by": "no bond or hydrogen bond, going by distances", "shortest_distances_Å": {"its Ru to the face's H": 3.21}, "height_of_its_Ru_above_the_undisturbed_layer's_highest_heavy_atom_Å": 0.3, "bader_charge_of_the_bound_molecule_e": 0.01, "binding_energy_eV": {"r²SCAN+rVV10": -0.71, "rev-vdW-DF2": -0.64, "optB88-vdW": -0.92, "HSE06-D3(BJ)": -0.79, "ωB97M-V": -0.81, "spread": "0.28 eV (39%)"}, "vibrations": "estimated", "desorption": {"log10_prefactor_per_second_at_250_C": 18.2, "log10_rate_constant_per_second": {"r²SCAN+rVV10": [11.1, 12.5, "at once"], "rev-vdW-DF2": [12.0, "at once", "at once"], "optB88-vdW": [8.6, 10.5, 11.7], "HSE06-D3(BJ)": [10.2, 11.8, 12.8], "ωB97M-V": [9.9, 11.5, 12.6], "spread": [3.4, null, null]}}}, "fastest_reaction_by_r²SCAN+rVV10_at_250_C": {"equation": "O–H* + Ru(EtCp)₂ → O–Ru(EtCp)* + EtCpH", "sort": "exchange of its EtCp with the face's O–H", "lengths_at_its_top_Å": {"O–H, parting": 1.27, "H–C, forming": 1.35, "Ru–O, forming": 2.16}, "barrier_eV": {"r²SCAN+rVV10": 2.47, "rev-vdW-DF2": 2.41, "optB88-vdW": 2.24, "HSE06-D3(BJ)": 2.65, "ωB97M-V": 2.79, "spread": "0.55 eV (22%)"}, "top_eV": {"r²SCAN+rVV10": 1.76, "rev-vdW-DF2": 1.77, "optB88-vdW": 1.32, "HSE06-D3(BJ)": 1.86, "ωB97M-V": 1.98, "spread": "0.66 eV (37%)"}, "reaction_energy_with_the_by_product_in_the_gas_eV": {"r²SCAN+rVV10": 2.51, "rev-vdW-DF2": 2.48, "optB88-vdW": 2.12, "HSE06-D3(BJ)": 2.47, "ωB97M-V": 2.5, "spread": "0.39 eV (16%)"}, "desorption_barrier_of_the_by_product_eV": {"r²SCAN+rVV10": 1.51, "rev-vdW-DF2": 1.47, "optB88-vdW": 1.59, "HSE06-D3(BJ)": 1.3, "ωB97M-V": 1.38, "spread": "0.29 eV (19%)"}, "vibrations": "estimated", "log10_prefactor_per_second_at_250_C": 12.7}, "log10_rate_of_the_fastest_reaction_per_site_per_second": {"r²SCAN+rVV10": [-25.0, -19.4, -15.9], "rev-vdW-DF2": [-24.7, -19.2, -15.8], "optB88-vdW": [-20.4, -15.7, -12.6], "HSE06-D3(BJ)": [-24.6, -19.4, -16.4], "ωB97M-V": [-25.2, -20.4, -17.3], "spread": [4.8, 4.7, 4.7]}}}, "precursor_on_a_layer_with_one_molecule_missing": {"Cu(111)": "It wasn't calculated, since this layer isn't shown to stay at any of these temperatures, by any of the methods.", "SiOCH": "The cell holds one molecule, so this is the clean surface."}, "comparison": {"about": "These are calculated steps on ideal slabs, and no forecast of whether or where a film grows, even where the methods agree. A rule that we built on such steps called 22 of 50 published cases of selective deposition rightly (44%), where always saying “no selectivity” gets 25. What follows comes from the same states as the rates above. The precursor's uptake is how often an empty site gains it for at least a second. Where the bound molecule stays that long, every collision is assumed to count, less any that a calculated saddle before that state turns back. Otherwise it's the collisions times the chance of its likeliest reaction that leaves its central atom there. It has a range where a product can fall back or carry that atom off, or where the whole molecule, if it ignored its neighbours, would fill most sites but leaves within a second, as the further step that uses that state up takes a second or no time. Where r²SCAN+rVV10 has a by-product leave within that second, its calculated exit is the further step, and gives no range. By our own criterion the inhibitor stays where a lone molecule takes the layer's form within 100 s at 100 Pa, and then can't return to the gas within a second. A form that loses an H to a metal, or an acidic one to a bare metallic nitride's N or a metal's adsorbed O (whose hop to the metal is assumed), stays instead unless it's over 0.2 eV uphill in free energy, with that H adsorbed or gone as H₂ at 0.1 Pa, and always where we lack the H's energy. The layer is then taken to be complete, unless heat removes one of its molecules, or takes one over the top of a scission on a metal (other than a β hydrogen's), within a second, which may only thin it, and the precursor then has no rate. Nor has it where a form that wouldn't last crosses such a top, or loses one of two fragments other than H, sooner than it returns to the gas. Otherwise, where no form stays the surface is taken to be clean, though a few molecules may still break there, and where only another form does, whose layer wasn't calculated, the precursor has no rate. A layer is full by our own cut-off on what a further molecule gains, and a missing molecule's site is as it was before the inhibitor came. Further bonds, cross-links and reactions of a molecule's leftover ligands are left out, and only a few sorts of loss were searched. A form that has given off a by-product is assumed not to return, though on a hydroxylated oxide it might, by taking a neighbouring OH's proton.", "the_inhibitor's_fate": {"Cu(111)": {"r²SCAN+rVV10": ["doesn't stay", "doesn't stay", "doesn't stay"], "rev-vdW-DF2": ["doesn't stay", "doesn't stay", "doesn't stay"], "optB88-vdW": ["doesn't stay", "doesn't stay", "doesn't stay"]}, "SiOCH": {"note": "These leave out its decomposition, which has no calculated rate.", "r²SCAN+rVV10": ["stays", "stays", "stays"], "rev-vdW-DF2": ["stays", "stays", "stays"], "optB88-vdW": ["stays", "stays", "stays"], "HSE06-D3(BJ)": ["stays", "stays", "stays"], "ωB97M-V": ["stays", "stays", "stays"]}}, "log10_of_the_precursor's_uptake_on_Cu(111)_over_that_on_SiOCH": {"without the inhibitor": {"r²SCAN+rVV10": ["16.4 to 22.8", 15.8, 12.6], "rev-vdW-DF2": ["12.1 to 15.0", 11.2, 8.9], "optB88-vdW": ["9.4 to 18.1", 9.8, 7.6], "spread": [7.8, 6.0, 5.0]}}, "at_250_C": {"the inhibitor": "By r²SCAN+rVV10, on Cu(111) the inhibitor doesn't stay, and on SiOCH it stays. On SiOCH one more molecule would still lower the free energy, by about 0.5 eV, so a real layer may be denser, and may block better. On SiOCH the layer that we call full hides only 31% of the face, not counting any groups of the face's own. On SiOCH each of its molecules keeps a reactive group on its Si, whose further reactions are left out. On SiOCH no rate is given for the layer's loss by heat or H₂.", "without the inhibitor": "By r²SCAN+rVV10, on Cu(111) the precursor is taken up by reacting (Ru(EtCp)₂ → C₁₄H₁₇Ru* + H*, by C–H scission), at about 10^1 s⁻¹. On Cu(111) that holds only if the H that it loses doesn't return. On SiOCH the precursor is taken up by reacting (O–H* + Ru(EtCp)₂ → O–Ru(EtCp)* + EtCpH), at under 10^-10 s⁻¹. On SiOCH part of that reaction's way has no calculated top, so the rate may be too high. Its calculated uptake is at least tenfold faster on Cu(111) by all 3 methods."}}, "run_times": {"about": "Measured hours of all the calculations that this pair draws on, most of which other records share. A card is a GPU.", "programs": ["dft", "dft", "PET-MAD-S 1.6.0", "dft-python", "simple-dftd3 1.7"], "r²SCAN+rVV10": {"core_hours": 1341.7, "card_hours": 0.04}, "rev-vdW-DF2": {"core_hours": 71.69}, "optB88-vdW": {"core_hours": 74.21}, "HSE06-D3(BJ)": {"core_hours": 32.16, "card_hours": 0.03}, "ωB97M-V": {"core_hours": 94.86, "card_hours": 0.08}, "searches, and other runs": {"core_hours": 358.13, "card_hours": 0.13}}}